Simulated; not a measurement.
{"material": "PtTeS on Bi₂Te₂Se", "family": "stacked monolayers of unlike semiconductors", "design": {"first": "Bi2Te2Se", "second": "PtTeS"}, "what": "The band offsets of one monolayer on another. The barrier for an electron is the second sheet's conduction edge less the first's, and for a hole the first's valence edge less the second's. Where a sheet's two faces are of different elements, the one named last faces the other sheet. A polar sheet's free structure may be given either way up. No sheet's stability was tested. Structures are Cartesian, in Å.", "method": "The programs are VASP 6.6.1 (our patched build r9) and our DFT code, both without spin polarisation. Each free sheet is relaxed in r²SCAN+rVV10 in VASP, within its structure type, after a rough relaxation in PBEsol. Its band edges against the vacuum are from HSE06 in VASP, plus a shift by spin–orbit coupling. Its r²SCAN edges, which are given for comparison, are also VASP's, without the coupling. For Bi₂Te₂Se, the spin–orbit shift is the difference between HSE06's bands with and without the coupling, in our DFT code. That sheet's bands are then interpolated onto a finer k-mesh, with the help of r²SCAN's bands with the coupling, also from our DFT code. For PtTeS, the spin–orbit shift is from r²SCAN in VASP. The rise in the vacuum level across PtTeS is from HSE06 in VASP, without the coupling. A slightly strained common cell gives the spacing, the binding and the dipole that joining makes, which is added to the offsets. The stack is relaxed in r²SCAN+rVV10 in VASP, with no dipole correction. Its binding and dipole are from single points in r²SCAN+rVV10 in our DFT code, with a dipole correction and without spin–orbit coupling. The common cell stands for a twisted or incommensurate stack, on which the spacing and binding depend. The sheets' mixing of states and screening of each other are left out, as are excitons, and an alloy is one ordered cell. The check against measurements used only VASP, with spin–orbit shifts from r²SCAN, so the steps in our DFT code are untested against measurement.", "check_against_measurements": {"summary": "No barrier for electrons was scored against a measurement in this family. Five between dichalcogenides of Mo, W or Pt were missed by 0.07 eV on average (Baranowski 2017, Li 2021, Catanzaro 2023, Zhao 2024, Zhang 2025). The one that was found for another sheet, from MoS₂ into BN, is converted from two measurements for holes that disagree (Xing 2020, Huberich 2026), and the calculation is 1.3 eV under their mean. The barrier for holes failed its check, mostly through doubtful measurements that it missed by up to 2.8 eV, as from WSe₂ into SnS₂ (Zribi 2019). It was 0.4 to 0.5 eV too small into BN from three dichalcogenides (Ulstrup 2019, Sushko 2020, Magorrian 2022), and 0.4 too large from MoSe₂ into PbI₂ (Xiao 2020). From WS₂ into GaS it is 0.97 eV, against 0.58 for stoichiometric GaS and 0.92 for a sulphur-poor film (Lu 2021). The least change below is a guess from those misses. No binding energy was checked.", "properties": {"barrier for electrons": {"bar": "unchecked", "least_change_taken_as_resolved": "0.6 eV"}}, "failed": {"barrier for holes": "an error in a change of 1.12 eV, against a bar of 0.35 and 1.07 for predicting no change, mostly through three doubtful measurements among nine"}}, "caution": "Some of these results are doubtful; see the notes after them.", "first": {"name": "Bi2Te2Se", "formula": "Bi2Te2Se", "structure_type": "five planes, like Bi₂Te₃", "edges_against_the_facing_vacuum_eV": {"r2SCAN": {"valence": -5.644, "conduction": -4.463}, "HSE06": {"valence": -5.813, "conduction": -4.451}, "HSE06_with_spin_orbit_shift": {"valence": -5.609, "conduction": -5.103}}, "edges_in_this_cell's_zone": ["0.14 Å⁻¹ from Γ", "Γ"], "gap_eV": 0.506, "least_direct_gap_eV": 0.747, "vacuum_rise_from_far_to_facing_side_eV": 0.0, "before_relaxing": {"symbols": ["Te", "Bi", "Se", "Bi", "Te"], "cell": [[4.5, 0.0, 0.0], [-2.25, 3.897114, 0.0], [0.0, 0.0, 19.19308]], "positions": [[0.0, 0.0, 7.0], [0.0, 2.598076, 8.5], [2.25, 1.299038, 9.59654], [0.0, 0.0, 10.69308], [0.0, 2.598076, 12.19308]]}, "relaxed": {"symbols": ["Te", "Bi", "Se", "Bi", "Te"], "cell": [[4.287766, 0.0, 0.0], [-2.143883, 3.713314, 0.0], [0.0, 0.0, 21.246226]], "positions": [[0.0, 0.0, 7.0], [0.0, 2.475543, 8.760946], [2.143883, 1.237771, 10.623113], [-0.0, 0.0, 12.48528], [0.0, 2.475543, 14.246226]]}}, "second": {"name": "PtTeS", "formula": "PtTeS", "structure_type": "octahedra, like CdI₂", "edges_against_the_facing_vacuum_eV": {"r2SCAN": {"valence": -6.576, "conduction": -5.498}, "HSE06": {"valence": -6.78, "conduction": -5.339}, "HSE06_with_spin_orbit_shift": {"valence": -6.597, "conduction": -5.367}}, "edges_in_this_cell's_zone": ["Γ", "K"], "gap_eV": 1.23, "least_direct_gap_eV": 1.786, "vacuum_rise_from_far_to_facing_side_eV": 1.621, "before_relaxing": {"symbols": ["S", "Pt", "Te"], "cell": [[3.4463, 0.0, 0.0], [-1.72315, 2.984583, 0.0], [0.0, 0.0, 17.243592]], "positions": [[-0.0, 1.989722, 7.0], [0.0, 0.0, 8.359818], [1.72315, 0.994861, 10.243592]]}, "relaxed": {"symbols": ["S", "Pt", "Te"], "cell": [[3.755893, 0.0, 0.0], [-1.877947, 3.252699, 0.0], [0.0, 0.0, 16.6527]], "positions": [[-0.0, 2.168466, 7.0], [-0.0, 0.0, 8.208981], [1.877947, 1.084233, 9.6527]]}}, "alignment": "type I, with both carriers lowest in Bi₂Te₂Se", "barriers_from_first_into_second_eV": {"electron": 0.095, "hole": 0.629}, "stack": {"principal_strains": [[0.0057, 0.0057], [-0.0057, -0.0057]], "spacing_A": 3.341, "rigid_binding_meV_per_A2": 15.19, "rise_of_second_sheet_by_the_dipole_eV": 0.359, "before_relaxing": {"symbols": ["Te", "Bi", "Se", "Bi", "Te", "Te", "Bi", "Se", "Bi", "Te", "Te", "Bi", "Se", "Bi", "Te", "S", "Pt", "Te", "S", "Pt", "Te", "S", "Pt", "Te", "S", "Pt", "Te"], "cell": [[7.469329, 0.0, 0.0], [-3.734664, 6.468628, 0.0], [0.0, 0.0, 27.390926]], "positions": [[0.0, 4.312419, 7.0], [2.489777, 4.312419, 8.760946], [1.244888, 2.156209, 10.623113], [0.0, 4.312419, 12.48528], [2.489777, 4.312419, 14.246226], [0.0, 0.0, 7.0], [2.489777, 0.0, 8.760946], [-2.489777, 4.312419, 10.623113], [0.0, 0.0, 12.48528], [2.489777, 0.0, 14.246226], [3.734664, 2.156209, 7.0], [-1.244888, 2.156209, 8.760946], [4.979552, -0.0, 10.623113], [3.734664, 2.156209, 12.48528], [-1.244888, 2.156209, 14.246226], [0.31, 2.326209, 17.738226], [-1.557332, 3.404314, 18.947207], [5.911996, 1.248104, 20.390926], [4.044664, 2.326209, 17.738226], [2.177332, 3.404314, 18.947207], [2.177332, 1.248104, 20.390926], [-1.557332, 5.560523, 17.738226], [0.31, 0.17, 18.947207], [4.044664, 4.482418, 20.390926], [2.177332, 5.560523, 17.738226], [4.044664, 0.17, 18.947207], [0.31, 4.482418, 20.390926]]}, "relaxed": {"symbols": ["Te", "Bi", "Se", "Bi", "Te", "Te", "Bi", "Se", "Bi", "Te", "Te", "Bi", "Se", "Bi", "Te", "S", "Pt", "Te", "S", "Pt", "Te", "S", "Pt", "Te", "S", "Pt", "Te"], "cell": [[7.469329, 0.0, 0.0], [-3.734664, 6.468628, 0.0], [0.0, 0.0, 27.256319]], "positions": [[-0.000408, 4.312597, 7.000287], [2.488963, 4.312382, 8.7542], [1.241049, 2.156502, 10.610478], [0.001065, 4.310338, 12.476573], [2.493101, 4.301625, 14.233269], [-4e-05, -0.000331, 7.001514], [2.489853, -0.001355, 8.754162], [4.980922, 4.315536, 10.609934], [-0.001403, 0.001404, 12.475535], [2.494621, 0.012336, 14.228079], [3.734544, 2.155827, 7.0], [6.224301, 2.156714, 8.753897], [4.981798, -0.003677, 10.610039], [3.733888, 2.155938, 12.478725], [6.216278, 2.154844, 14.238311], [0.320093, 2.330226, 17.570535], [-1.55742, 3.401374, 18.794981], [5.912061, 1.242432, 20.256319], [4.041636, 2.327236, 17.56494], [2.179128, 3.405846, 18.793336], [2.175823, 1.251224, 20.254538], [-1.560487, 5.546722, 17.583128], [0.310653, 0.171461, 18.79337], [4.048404, 4.484589, 20.253595], [2.173305, 5.570123, 17.576381], [4.043985, 0.171828, 18.793954], [0.308919, 4.482538, 20.251705]]}}, "notes_on_the_results": {"warnings": ["One barrier is too near zero for this method to settle the type of alignment."]}, "run_times": ["HSE06 bands of a free sheet in our DFT code, on 12×12 k-points (5 atoms): 20 s on 16 vCPUs (Intel Xeon).", "HSE06 bands of a free sheet with spin–orbit coupling in our DFT code, on 12×12 k-points (5 atoms): 940 s on 16 vCPUs (Intel Xeon).", "r²SCAN bands of a free sheet with spin–orbit coupling in our DFT code, on 24×24 k-points (5 atoms): 44 s on 16 vCPUs (AMD EPYC).", "single point in r²SCAN+rVV10, in our DFT code, 3 runs (12 to 27 atoms): 16 to 30 s each on 8 vCPUs (AMD EPYC)."]}